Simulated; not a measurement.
{"formula": "Li2PaSnSe4", "space_group": "P2/m", "property": "orbital make-up of the electronic states", "method": {"name": "r²SCAN, with Löwdin's projections of the states", "program": "our DFT code", "known_error": "In our tests on 61 crystals, our DFT code and VASP agreed within 0.05 eV on a centre and 1 point on a share nine times in ten, but another choice of orbitals often changes a share by 10 to 60% of itself, and typically moves a centre by 0.1 eV, or by 0.3 for an early metal's d and 0.7 for a metal's p."}, "notes": ["Our DFT code projects the states on free atoms' orbitals, made orthogonal by Löwdin's method, and our own script averages over energy, so counts and shares are approximate.", "A shell's centre is the mean energy of the middle 80% of its filled states, over all its element's atoms, and its marks are the means around their 10% and 90% points. Its count includes its share of the bonds, so a formally empty shell has one too.", "Energies are from the valence-band top, and states are counted down to −12 eV, or −17 for Pa 6d, Sn 5s, Sn 5p and Se 4p. A shell may have gaps between its marks, so its centre is a mean and needn't be a level. Weight in a distant band can pull a mark far out, and the centre too.", "In reality the 5f states of Pa are much changed by spin–orbit coupling and by correlation, which are left out, so their figures are only a rough guide.", "The shares of the highest filled and the lowest empty state are means over any states that are degenerate with them. Those within 0.3 eV can differ, since a flatter band nearby can outweigh that state.", "The rest of the states lies in shells that aren't named, such as most elements' outer s, or in no orbital, as between the atoms. Most metals' empty p shells aren't projected on, so their neighbours' counts and shares take in part of that weight.", "The d shell of Pa is wide enough to take in part of the neighbours' states, so its weight in the filled states can be too high.", "These states are calculated without spin–orbit coupling, which would split Se 4p and Sn 5p.", "The remaining notes are on the crystal's structure and ground state.", "A partly filled 5f shell has several states in r²SCAN, and a calculation can end in one that is up to 0.1 eV per atom above the lowest, with another gap and another ranking of the magnetic orders.", "r²SCAN puts the filled 5f levels of protactinium too high and the empty ones too low, so the real gap may be much wider than r²SCAN's.", "r²SCAN can choose the wrong magnetic order, or give one to a crystal that really has none."], "caution": "The crystal's structure or ground state is in some doubt; see the notes after the results.", "structure": {"cell": {"a": 6.854, "b": 4.173, "c": 7.344, "beta": 110.21}, "sites": [["Li", "1a", 0, 0, 0], ["Li", "1f", 0, 0.5, 0.5], ["Pa", "1e", 0.5, 0.5, 0], ["Sn", "1g", 0.5, 0, 0.5], ["Se", "2m", 0.2454, 0, 0.7564], ["Se", "2n", 0.246, 0.5, 0.2327]], "relaxed_in": "r²SCAN", "starting_structure": "a calculated one from the Alexandria database"}, "values": {"filled_shells": {"Pa 6d": {"electrons_per_atom": 2.4, "centre_eV": null, "lower_mark_eV": null, "upper_mark_eV": -1.8}, "Pa 5f": {"electrons_per_atom": 1.8, "centre_eV": -0.94, "lower_mark_eV": -3.1, "upper_mark_eV": 0.0}, "Sn 5s": {"electrons_per_atom": 1.9, "centre_eV": -5.67, "lower_mark_eV": -8.6, "upper_mark_eV": -0.8}, "Sn 5p": {"electrons_per_atom": 1.6, "centre_eV": null, "lower_mark_eV": null, "upper_mark_eV": -2.5}, "Se 4p": {"electrons_per_atom": 4.7, "centre_eV": -3.11, "lower_mark_eV": -4.7, "upper_mark_eV": -1.7}}, "shares_within_0.3_eV_of_the_valence_band_top_percent": {"Pa 5f": 98, "Se 4p": 1}, "shares_within_0.3_eV_of_the_conduction_band_bottom_percent": {"Pa 5f": 73, "Pa 6d": 18, "Se 4p": 4, "Sn 5p": 2, "the rest": 4}, "shares_of_the_highest_filled_state_percent": {"Pa 5f": 98, "Se 4p": 2}, "shares_of_the_lowest_empty_state_percent": {"Pa 5f": 74, "Pa 6d": 17, "Se 4p": 3, "Sn 5p": 3, "the rest": 3}}, "ground_state": {"method": "r²SCAN", "program": "our DFT code", "energy_above_hull_meV_per_atom": null, "magnetic_order": "antiferromagnetic"}, "notes_on_the_results": {"notes": ["Part of Pa 6d lies far down, among the s bands, which pull its lower mark down to −13.3 eV, and can pull its centre too, which comes out at −4.85 eV, so neither is given as a value.", "Part of Sn 5p lies far down, among the s bands, which pull its lower mark down to −12.5 eV, and can pull its centre too, which comes out at −4.68 eV, so neither is given as a value.", "The remaining notes are on the crystal's structure and ground state.", "The ground state's moments on protactinium are the spins alone, without the orbital moments that spin–orbit coupling brings. The real moments on protactinium, and their order, may be quite different, or they may vanish.", "The f electrons can settle in several states here, and a plain start needn't reach the lowest. So after a first relaxation and search of the magnetic orders, our DFT code searched for it, on coarse settings and with no symmetry imposed. The r²SCAN structure and order were then found again, starting from that search's orbitals. A lower state may still exist, as in a larger cell. The crystal isn't compared with competing phases, since their orbitals weren't searched in that way. The ground state wasn't run with spin–orbit coupling, since such a run can't be started from chosen orbitals here."]}, "run_times": {"this_property": ["Our DFT code, r²SCAN single point with density of states (16 atoms, 100 k-points, 504-point k-mesh for the density of states, spin-polarised): 16 min on 16 vCPUs (Intel Xeon)."]}}